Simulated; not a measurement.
{"formula": "K4Nb6O17", "space_group": "Pnma", "property": "the optical frequencies, with the atoms that move in each", "method": {"name": "lattice dynamics at Γ, starting from the crystal as relaxed in r²SCAN+D4", "program": "our DFT code", "run_in": "r²SCAN+D4", "as_run": ["Our DFT code calculated the vibrations at Γ from displacements in r²SCAN+D4, for the relaxed crystal."], "in_general": "The harmonic frequencies at the zone centre of the primitive cell are calculated in the ground state's own method and magnetic order, for a metal or an insulator. They leave out the longitudinal shift, anharmonicity and the rest of the zone, so they can't show that a crystal is stable. Against 15 or more crystals' measurements, r²SCAN's and HSE06's highest frequency was typically 2 or 3% off, more if soft. Our DFT code gives the force constants, or VASP the forces on displaced atoms, from which our own scripts take them. The scripts impose the crystal's symmetry and the acoustic sum rule, and find the modes."}, "notes": ["Our DFT code calculated the vibrations at Γ from displacements in r²SCAN+D4, for the relaxed crystal."], "caution": "Some of these results are doubtful; see the notes after them.", "structure": {"cell": {"a": 32.919, "b": 7.817, "c": 6.48}, "sites": [["K", "4c", 0.0197, 0.25, 0.2192], ["K", "4c", 0.0842, 0.25, 0.6644], ["K", "4c", 0.2174, 0.25, 0.3504], ["K", "4c", 0.2806, 0.25, 0.8481], ["Nb", "4c", 0.4051, 0.25, 0.3588], ["Nb", "4c", 0.4518, 0.25, 0.8157], ["Nb", "8d", 0.1258, 0.0069, 0.2359], ["Nb", "8d", 0.1751, 0.0023, 0.7926], ["O", "4c", 0.0043, 0.25, 0.627], ["O", "4c", 0.1198, 0.25, 0.212], ["O", "4c", 0.1698, 0.25, 0.7753], ["O", "4c", 0.3422, 0.25, 0.2829], ["O", "4c", 0.3806, 0.25, 0.6963], ["O", "4c", 0.4297, 0.25, 0.1067], ["O", "4c", 0.4549, 0.25, 0.5117], ["O", "8d", 0.0678, 0.5117, 0.3073], ["O", "8d", 0.1086, 0.5122, 0.9106], ["O", "8d", 0.1488, 0.0038, 0.4963], ["O", "8d", 0.1796, 0.5024, 0.0913], ["O", "8d", 0.226, 0.5242, 0.7079]], "relaxed_in": "r²SCAN+D4", "starting_structure": "a measured one from the Crystallography Open Database"}, "values": {"lowest_optical_vibration_at_Γ_in_cm⁻¹": 18, "highest_vibration_at_Γ_without_the_longitudinal_shift_in_cm⁻¹": 923}, "notes_on_the_results": {"notes": ["Optical vibrations at Γ in cm⁻¹, each with the element that has the largest share of its kinetic energy: 18 (58% Nb), 22 (59% Nb), 22 (60% Nb), 22 (59% Nb), 30 (62% Nb), 31 (64% Nb), 41 (58% Nb), 44 (60% Nb), 59 (54% Nb), 70 (60% Nb), 71 (64% Nb), 71 (65% Nb), 71 (78% K), 72 (66% Nb), 72 (78% K), 73 (61% K), 73 (96% K), 75 (83% K), 76 (76% K), 77 (78% K), 77 (74% K), 82 (69% K), 83 (60% K), 84 (76% Nb), 84 (76% Nb), 85 (72% Nb), 85 (71% Nb), 87 (78% K), 87 (57% K), 88 (47% K), 91 (51% K), 93 (66% K), 96 (69% K), 96 (59% K), 97 (55% K), 97 (70% K), 98 (89% K), 98 (74% K), 99 (64% K), 99 (66% Nb), 100 (56% Nb), 100 (47% Nb), 100 (47% Nb), 101 (92% K), 101 (73% K), 104 (87% K), 104 (86% K), 105 (80% K), 105 (83% K), 108 (39% K), 110 (54% K), 110 (73% K), 111 (80% K), 112 (46% K), 112 (81% K), 113 (78% K), 114 (79% K), 114 (72% K), 115 (75% K), 116 (48% O), 116 (73% O), 116 (60% O), 117 (62% O), 120 (75% K), 120 (74% K), 123 (56% K), 125 (43% O), 125 (79% K), 125 (78% K), 131 (72% K), 135 (58% Nb), 136 (57% Nb), 137 (52% Nb), 137 (51% Nb), 141 (50% K), 142 (45% K), 143 (53% K), 143 (48% K), 146 (41% K), 146 (62% O), 146 (72% K), 147 (72% O), 149 (49% K), 152 (54% O), 153 (45% O), 159 (69% O), 160 (65% O), 160 (70% O), 161 (56% O), 162 (65% O), 163 (38% O), 163 (56% O), 163 (45% O), 168 (44% K), 169 (40% O), 170 (54% O), 174 (78% O), 174 (66% O), 175 (41% O), 175 (81% O), 175 (70% O), 184 (78% O), 186 (68% O), 186 (63% O), 189 (70% O), 190 (70% O), 191 (62% O), 192 (75% O), 193 (61% O), 193 (78% O), 194 (59% O), 195 (81% O), 195 (77% O), 199 (78% O), 202 (70% O), 204 (83% O), 205 (82% O), 209 (56% O), 209 (56% O), 212 (53% O), 213 (53% O), 214 (55% Nb), 215 (62% O), 215 (60% O), 216 (56% O), 217 (57% O), 218 (53% O), 219 (70% Nb), 219 (51% Nb), 219 (62% Nb), 220 (66% Nb), 221 (64% Nb), 221 (47% Nb), 222 (62% O), 225 (71% O), 226 (69% O), 228 (73% O), 230 (88% O), 230 (88% O), 234 (88% O), 234 (86% O), 242 (83% O), 243 (75% O), 246 (62% O), 247 (70% O), 248 (70% O), 248 (79% O), 248 (57% O), 249 (75% O), 251 (59% O), 253 (54% O), 257 (87% O), 258 (86% O), 268 (67% O), 268 (64% O), 268 (58% O), 268 (54% O), 269 (65% O), 269 (66% O), 269 (69% O), 269 (56% O), 270 (75% O), 270 (69% O), 271 (78% O), 272 (78% O), 278 (87% O), 278 (88% O), 278 (87% O), 278 (88% O), 287 (76% O), 288 (78% O), 289 (77% O), 289 (79% O), 294 (77% O), 295 (75% O), 296 (75% O), 296 (80% O), 303 (69% O), 304 (74% O), 304 (69% O), 305 (72% O), 312 (84% O), 312 (86% O), 313 (86% O), 314 (88% O), 315 (94% O), 316 (94% O), 316 (94% O), 316 (94% O), 318 (80% O), 318 (80% O), 320 (75% O), 320 (75% O), 335 (74% O), 335 (73% O), 335 (74% O), 336 (73% O), 348 (88% O), 348 (87% O), 348 (87% O), 348 (89% O), 369 (63% O), 369 (63% O), 375 (68% O), 375 (64% O), 376 (97% O), 377 (97% O), 377 (98% O), 378 (98% O), 384 (57% Nb), 384 (50% Nb), 385 (51% O), 385 (52% Nb), 396 (73% O), 399 (65% O), 400 (65% O), 400 (66% O), 401 (90% O), 402 (90% O), 402 (90% O), 402 (90% O), 428 (81% O), 428 (80% O), 428 (77% O), 429 (80% O), 449 (97% O), 449 (97% O), 451 (97% O), 451 (97% O), 457 (89% O), 457 (89% O), 457 (89% O), 458 (88% O), 466 (83% O), 472 (89% O), 472 (89% O), 472 (90% O), 501 (80% O), 502 (80% O), 505 (80% O), 505 (80% O), 509 (93% O), 509 (93% O), 509 (93% O), 509 (93% O), 527 (90% O), 530 (94% O), 531 (94% O), 531 (94% O), 531 (94% O), 532 (92% O), 533 (91% O), 538 (95% O), 539 (92% O), 541 (94% O), 543 (89% O), 544 (90% O), 553 (91% O), 554 (91% O), 556 (92% O), 557 (91% O), 564 (87% O), 564 (87% O), 564 (87% O), 565 (87% O), 569 (89% O), 576 (89% O), 576 (88% O), 576 (90% O), 577 (89% O), 582 (86% O), 583 (86% O), 584 (85% O), 590 (90% O), 591 (89% O), 596 (90% O), 596 (90% O), 610 (93% O), 610 (92% O), 611 (92% O), 611 (92% O), 641 (89% O), 641 (89% O), 642 (89% O), 642 (89% O), 647 (87% O), 648 (87% O), 649 (87% O), 649 (87% O), 700 (92% O), 731 (92% O), 731 (92% O), 734 (94% O), 774 (88% O), 774 (88% O), 798 (88% O), 798 (88% O), 817 (93% O), 834 (94% O), 834 (94% O), 835 (95% O), 861 (91% O), 876 (84% O), 876 (84% O), 884 (94% O), 884 (94% O), 886 (85% O), 886 (85% O), 887 (94% O), 887 (94% O), 894 (99% O), 894 (99% O), 894 (99% O), 894 (99% O), 907 (85% O), 908 (91% O), 908 (94% O), 911 (95% O), 911 (95% O), 918 (88% O), 923 (85% O). In a polar crystal these are the transverse frequencies.", "The lowest frequency is too near zero to tell whether the crystal would distort, since for such a vibration a real one under 20 cm⁻¹ can't be told from an imaginary one.", "Each element's frequency in cm⁻¹, if one of its atoms moved in every primitive cell, all in step, with the other atoms held, as a root mean square over sites and directions: K 122, Nb 309 and O 481. The root mean square of all the frequencies at Γ, with the three acoustic ones as zero, is 411 cm⁻¹."], "on_the_method": {"caveats": ["The lowest frequency is too near zero to tell whether the crystal would distort, since for such a vibration a real one under 20 cm⁻¹ can't be told from an imaginary one."]}}, "run_times": {"this_calculation": ["Our DFT code, r²SCAN+D4 finite-difference Γ-point phonons with their ground state (108 atoms, 12 k-points): 2.4 h on 16 vCPUs (Intel Xeon)."]}}